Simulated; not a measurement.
{"formula": "NaCdPuCl6", "space_group": "P-31c", "property": "magnetic ground state among collinear orders", "method": {"name": "r²SCAN+rVV10", "program": "dft", "known_error": "On compounds of Ce, Yb and the actinides in our tests, it told rightly whether a magnet has a net moment or is an antiferromagnet in 29 of 41, and gave moments to 30 of 43 that have no magnetic order."}, "notes": ["The moments are spins alone, and a site's is that within a sphere whose radius is about 0.4 of its atom's shortest bond.", "The values with spin–orbit coupling rest on a further run, with no atom moved and the spins started along c. All the others leave it out. A small change in an actinide's spin doesn't show that the coupling matters little.", "A partly filled 5f shell has several states in r²SCAN, and a calculation can end in one that is up to 0.1 eV per atom above the lowest, with another gap and another ranking of the magnetic orders.", "The moments on plutonium are the spins alone, without the orbital moment, which opposes the spin and is usually as large or larger. The real moments on plutonium, and their order, may be quite different, or they may vanish. With five 5f electrons plutonium's real moment is about 1 μB at most, and with six it is zero, so a larger spin here doesn't mean a larger real moment.", "r²SCAN puts the filled 5f levels of plutonium too high and the empty ones too low, so the real gap may be much wider than r²SCAN's, as it was by 1.5 to 2 eV in our tests of three dioxides.", "With spin–orbit coupling a gap in r²SCAN+rVV10 is usually too narrow, so it needn't be nearer the real one than the gap without."], "caution": "Some of these results are doubtful; see the notes after them.", "structure": {"cell": {"a": 6.813, "c": 12.033}, "sites": [["Na", "2b", 0, 0, 0], ["Cd", "2c", "1/3", "2/3", 0.25], ["Pu", "2d", "2/3", "1/3", 0.25], ["Cl", "12i", 0.0111, 0.3512, 0.1265]], "relaxed_in": "r²SCAN+rVV10", "starting_structure": "a calculated one from the Alexandria database"}, "values": {"magnetic_order": "ferromagnetic", "kind_of_order_is_decided_in_this_method": false, "net_moment_μB_per_formula_unit": 5.0, "magnetisation_T": 0.24, "site_moments_μB": {"Pu": 4.71}, "with_spin_orbit": {"sizes_of_spin_moments_μB": {"Pu": 4.55}, "net_spin_moment_μB_per_formula_unit": 4.86}, "without_it_on_the_same_k_points": {"sizes_of_spin_moments_μB": {"Pu": 4.71}, "net_spin_moment_μB_per_formula_unit": 5.0}, "list_of_orders_from_another_structure_or_filling": [{"order": "parallel spins", "energy_meV_per_magnetic_atom": 0}, {"order": "spins opposed in all of the Pu–Pu pairs at 6.79 Å and none at 7.18 Å", "energy_meV_per_magnetic_atom": 0.1}, {"order": "spins opposed in all of the Pu–Pu pairs at 6.79 Å and all at 7.18 Å", "energy_meV_per_magnetic_atom": 0.1}, {"order": "spins opposed in half of the Pu–Pu pairs at 6.79 Å and half at 7.18 Å", "energy_meV_per_magnetic_atom": 0.1}]}, "ground_state": {"method": "r²SCAN+rVV10", "program": "dft", "energy_above_hull_meV_per_atom": 43}, "notes_on_the_results": {"notes": ["By their coarse meshes of k-points, the list's energies can be several meV off.", "The runs in the list of orders had another structure, spin state or filling of the orbitals than the ground state, so their energies don't measure the coupling of its spins.", "The lowest orders that were compared lie within 1 meV per magnetic atom of each other, so in this method the crystal would order only below about 10 K, if at all, unless other pairs of spins couple more strongly.", "The magnetic order is undecided, since the lowest states are too close to rank with confidence. One of them has opposed spins and no net moment, and the values are for another.", "This is the lowest state found from 14 collinear starts. The list's distances and energies, per Pu, are from rougher runs with fewer k-points, on one structure close to the final one. With the two compared states relaxed and with the full k-points, the best other state lies 0.1 meV per Pu higher. The list leaves out further states, from +0.3 up.", "Parallel spins gain 285 meV per Pu on leaving the crystal's symmetry, under which the electrons share a degenerate level's orbitals equally. That comes from filling some of those orbitals rather than others, together with the distortion, and mostly from the filling if the atoms hardly move.", "Spin–orbit coupling, which the search of orders leaves out, splits an f shell's levels by itself, so the real crystal may gain nothing by distorting.", "A distortion to a lower symmetry strains the crystal by up to 0.6% and shifts atoms by up to 0.01 Å, which is averaged out in the structure that is given. Before that averaging, Pu has 6 Cl (4 at 2.72 and 2 at 2.74 Å)."]}}